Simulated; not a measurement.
{"material": "amorphous SiO₂/largely crystalline HfO₂ with an oxide layer of Mg, at 10.9×10¹⁴ cations/cm²", "family": "thinner and thicker dipole layers between amorphous silica and largely crystalline hafnia", "design": {"dopant": "Mg", "codopant": null, "share": 50, "cations": 12}, "added_cations_1e14_per_cm2": {"Mg": 10.88}, "method": "Learned potentials made this structure. NEP89 quenched the two films, and PET-MAD relaxed them, and then, with every mass set to 25 u, melted the middle of the stack at 5000 K, held it at 3200 K for 4.5 ps, cooled it to 1400 K in 9 ps and then to 100 K, and relaxed it. r²SCAN at 500 eV (PAW, Γ point, dipole correction) then relaxed it for up to 12 steps, towards 0.12 eV/Å. Atoms tagged 0 stayed where the potentials put them, and those tagged 2 moved as one body. The undoped stacks' and crystalline oxides' values were calculated beforehand in the DFT code, with the same PAW files. A threshold shift is the vacuum step of a blank, which is the same stack with a layer of HfO₂, less this stack's. The blank's layer has as many cations as this one. What HSE06 adds to the blank is taken from a blank with eight. No cell was tested for whether bonds still join the silica to the hafnia.", "check_against_measurements": "At this dose the method failed its check. With La, Al and Y, mean shifts from the blank were 0.37 V off, where predicting no shift gives 0.29, though the three came out in the measured order. From the stack with no layer, which wasn't the check's zero, they were 0.20 V off. The measured values were interpolated or scaled from other doses, and the other elements and quantities are unchecked at this one. Measured with Mg alone, in other stacks: −0.2 V (Ritzenthaler et al., ICICDT 2015) and −0.5 V (Sato et al., VLSI Symposium 2008), both at unknown doses.", "limits": "There is no silicon channel, gate metal or fixed charge, and the layer was put at the interface by hand. The potentials have no explicit long-range electrostatics. PET-MAD's energies favour large dipoles more than r²SCAN's do, so it probably exaggerates differences between layers. The slab's free faces can set its gap. The melt's height is fixed by an assumed volume for each oxide, which the added thickness mostly repeats.", "note": "This is one small glass. Its step scatters from glass to glass by 0.6 to 1.2 V, depending on the layer, so only the mean of many is a prediction. A state's shares are as the DFT code divides it among the atoms, and another division would give other shares.", "zero_of_the_shifts": "The blank only adds HfO₂ to HfO₂, which should shift nothing, yet its vacuum step lies 0.41 ± 0.05 V from that of the stack with no layer, for an unknown cause. So the zero of these shifts is unsure by about that much, and those from the blank were mostly more negative than the measured ones.", "threshold_shift_of_all_cells_V": {"mean": -0.498, "standard_error": 0.091, "cells": 128, "mean_from_the_stack_with_no_layer": -0.088}, "r2SCAN": {"vacuum_step_hafnia_less_silica_eV": -0.349, "slab_gap_eV": 3.909, "highest_filled_state_shares": {"O": 0.95, "Si": 0.0, "Hf": 0.03, "Mg": 0.02}, "lowest_empty_state_shares": {"O": 0.59, "Si": 0.14, "Hf": 0.02, "Mg": 0.25}, "threshold_shift_V": -1.202, "largest_force_left_eV_per_angstrom": 1.81, "dopants": {"Mg": {"effective_coordination_number": 4.45, "oxygen_bond_angstrom": 2.049, "share_of_its_oxygens_on_Si": 0.57, "share_of_its_oxygens_on_Hf": 0.51}}, "Si_O_Si_bridges": 39, "oxygens_on_one_Si": 18, "O_O_bonds": 0}, "structure_from_the_learned_potentials": {"cell_angstrom": [10.5, 10.5, 29.0], "elements": "O Si Si O O O Si O O O O Si O Si Si O Si Si O O O Si Si O O O O O O O O O Si O O O Si Si O O O Si O O O O Si O Si O Si O O O O Si O O Si Si O O Si Si O O Si O Si O O O Hf O O Hf O O Hf O O O Hf Hf Hf O O Hf O O Hf O O Hf O O O Hf O O O O O O Hf Hf O O O O O O O O O O O Hf Hf O O O O O O Hf Hf O O Hf O O Hf Hf Hf O O O O Hf O Hf Hf Hf Mg Mg Mg O O O O Mg Mg O Mg O Mg O Mg Mg O Mg O O Mg Mg O O", "tags": "110111100111101011111011101101111001010000000011000001100111110010010000122122112221122122111222111111122111211212221221112122122211222221111221111111111111111111111111", "positions_angstrom": [[6.332, 5.027, 12.542], [1.589, 8.031, 9.586], [0.545, 3.571, 8.956], [3.72, 6.786, 12.387], [1.599, 2.888, 9.976], [6.279, 6.293, 14.996], [7.292, 2.503, 10.59], [4.433, 6.752, 5.369], [5.133, 9.379, 5.865], [9.56, 10.106, 11.07], [4.846, 5.458, 9.67], [9.847, 6.034, 10.651], [3.677, 0.589, 16.415], [8.955, 9.348, 7.006], [6.482, 10.224, 13.916], [5.259, 4.156, 5.425], [9.206, 9.978, 12.701], [5.74, 7.744, 15.493], [9.675, 8.504, 13.246], [5.937, 1.615, 10.237], [10.296, 4.617, 9.972], [8.358, 6.497, 8.259], [6.938, 3.728, 13.312], [8.513, 1.693, 9.931], [7.356, 2.587, 12.194], [4.256, 7.725, 7.807], [8.532, 6.537, 9.839], [9.429, 5.784, 12.169], [6.817, 6.023, 8.183], [3.564, 3.016, 11.665], [5.578, 6.346, 18.093], [3.169, 5.184, 14.435], [5.842, 0.058, 9.593], [9.848, 2.943, 7.982], [9.446, 10.3, 8.22], [5.758, 3.226, 14.296], [4.066, 5.213, 5.803], [1.95, 3.352, 11.572], [5.896, 3.523, 7.836], [5.955, 1.586, 5.91], [10.474, 4.151, 5.692], [6.244, 3.152, 6.29], [1.408, 8.662, 8.043], [2.59, 8.597, 5.802], [10.284, 9.016, 6.08], [8.441, 7.936, 7.58], [10.497, 7.703, 14.451], [0.744, 2.793, 12.46], [6.064, 0.06, 6.524], [7.864, 3.404, 6.103], [1.165, 8.214, 6.51], [2.559, 4.74, 5.356], [1.379, 4.453, 7.859], [7.309, 9.887, 9.651], [1.973, 4.979, 12.024], [1.242, 4.994, 6.307], [0.971, 6.608, 6.338], [2.623, 6.707, 9.48], [2.514, 6.042, 13.221], [8.794, 0.083, 9.722], [4.796, 9.972, 10.654], [7.039, 3.997, 10.015], [9.262, 3.897, 6.767], [3.867, 6.323, 8.596], [2.2, 9.062, 10.597], [5.434, 0.229, 8.023], [4.122, 8.143, 6.208], [0.33, 7.256, 10.234], [6.134, 4.733, 8.897], [9.126, 5.378, 7.409], [7.634, 10.082, 6.366], [3.843, 5.244, 7.402], [3.659, 2.088, 17.996], [5.548, 7.648, 21.828], [5.547, 10.371, 21.634], [0.183, 2.122, 18.067], [9.047, 7.647, 21.826], [7.299, 5.161, 23.589], [0.336, 7.546, 18.307], [4.204, 3.324, 16.381], [9.05, 10.371, 21.635], [0.297, 2.721, 23.639], [9.048, 3.868, 23.216], [9.034, 4.777, 19.402], [4.381, 1.742, 14.988], [3.797, 5.162, 23.589], [9.046, 2.397, 21.826], [3.698, 7.386, 18.066], [3.797, 7.97, 23.641], [7.297, 2.72, 23.644], [9.049, 10.138, 19.504], [0.387, 8.964, 19.794], [9.117, 6.115, 17.837], [9.049, 9.118, 23.218], [0.298, 7.97, 23.641], [0.298, 10.412, 23.592], [0.361, 3.89, 15.045], [2.025, 4.768, 19.397], [1.888, 3.376, 17.71], [4.246, 7.63, 16.153], [7.154, 3.829, 19.342], [7.394, 6.282, 19.981], [2.019, 6.15, 17.893], [0.296, 5.162, 23.589], [2.048, 3.868, 23.216], [7.478, 7.481, 18.217], [5.623, 1.413, 18.155], [4.093, 9.033, 19.243], [7.297, 10.41, 23.591], [3.772, 0.994, 19.99], [7.553, 9.996, 12.701], [9.049, 5.121, 21.632], [7.101, 9.046, 19.43], [2.048, 10.37, 21.634], [5.548, 5.122, 21.633], [5.548, 2.397, 21.829], [7.391, 1.003, 20.051], [5.548, 3.868, 23.216], [7.297, 6.533, 22.116], [1.959, 0.862, 18.193], [9.123, 3.472, 17.663], [0.305, 6.262, 19.903], [2.048, 2.396, 21.826], [8.91, 0.835, 17.874], [3.798, 2.721, 23.642], [3.797, 1.281, 22.117], [5.548, 4.996, 19.577], [7.298, 7.97, 23.643], [2.047, 5.122, 21.633], [2.048, 9.118, 23.217], [0.12, 1.032, 19.915], [3.71, 6.27, 19.945], [0.297, 6.532, 22.115], [5.548, 9.118, 23.218], [0.296, 1.282, 22.116], [2.047, 7.648, 21.825], [3.798, 10.412, 23.592], [7.141, 0.444, 15.177], [3.929, 3.764, 19.292], [2.175, 9.999, 19.575], [0.472, 8.68, 15.654], [7.297, 1.282, 22.118], [3.797, 6.533, 22.115], [5.618, 10.461, 19.546], [2.205, 3.867, 15.665], [0.646, 1.939, 14.293], [7.476, 2.17, 18.349], [9.169, 8.647, 18.04], [9.457, 6.537, 14.919], [2.636, 2.171, 14.405], [8.26, 4.2, 14.134], [7.909, 6.183, 13.623], [4.521, 1.293, 11.663], [5.155, 0.599, 13.381], [10.181, 4.336, 13.261], [2.019, 8.709, 17.882], [9.07, 0.364, 15.768], [9.772, 0.556, 13.748], [4.549, 5.008, 11.728], [9.373, 4.761, 15.988], [1.314, 6.998, 13.708], [4.968, 4.843, 15.197], [5.796, 8.755, 14.204], [6.75, 8.33, 16.61], [3.754, 8.525, 11.494], [1.745, 10.186, 16.408], [0.371, 1.184, 16.185], [0.276, 3.717, 19.64]]}, "structure_after_r2SCAN": {"cell_angstrom": [10.5, 10.5, 29.0], "elements": "O Si Si O O O Si O O O O Si O Si Si O Si Si O O O Si Si O O O O O O O O O Si O O O Si Si O O O Si O O O O Si O Si O Si O O O O Si O O Si Si O O Si Si O O Si O Si O O O Hf O O Hf O O Hf O O O Hf Hf Hf O O Hf O O Hf O O Hf O O O Hf O O O O O O Hf Hf O O O O O O O O O O O Hf Hf O O O O O O Hf Hf O O Hf O O Hf Hf Hf O O O O Hf O Hf Hf Hf Mg Mg Mg O O O O Mg Mg O Mg O Mg O Mg Mg O Mg O O Mg Mg O O", "tags": "110111100111101011111011101101111001010000000011000001100111110010010000122122112221122122111222111111122111211212221221112122122211222221111221111111111111111111111111", "positions_angstrom": [[6.455, 5.149, 12.676], [1.579, 8.034, 9.576], [0.545, 3.571, 8.956], [3.82, 6.687, 12.286], [1.692, 2.913, 9.876], [6.749, 6.529, 15.386], [7.288, 2.481, 10.6], [4.433, 6.752, 5.369], [5.133, 9.379, 5.865], [9.603, 9.878, 10.87], [4.861, 5.471, 9.66], [9.849, 6.012, 10.621], [3.636, 0.284, 15.866], [8.955, 9.348, 7.006], [6.639, 10.173, 13.798], [5.259, 4.156, 5.425], [9.246, 9.748, 12.47], [5.684, 7.823, 15.529], [9.579, 8.23, 13.04], [5.953, 1.585, 10.233], [10.282, 4.579, 9.976], [8.358, 6.497, 8.259], [7.034, 3.775, 13.335], [8.519, 1.644, 9.984], [7.344, 2.628, 12.193], [4.256, 7.725, 7.807], [8.512, 6.508, 9.846], [9.512, 5.744, 12.149], [6.817, 6.023, 8.183], [3.69, 3.102, 11.515], [5.363, 5.524, 17.404], [3.322, 5.044, 14.333], [5.831, 0.039, 9.582], [9.848, 2.943, 7.982], [9.446, 10.3, 8.22], [5.909, 3.286, 14.379], [4.066, 5.213, 5.803], [2.052, 3.332, 11.474], [5.896, 3.523, 7.836], [5.955, 1.586, 5.91], [10.474, 4.151, 5.692], [6.244, 3.152, 6.29], [1.408, 8.662, 8.043], [2.59, 8.597, 5.802], [10.284, 9.016, 6.08], [8.441, 7.936, 7.58], [10.6, 7.592, 14.209], [0.81, 2.686, 12.239], [6.064, 0.06, 6.524], [7.864, 3.404, 6.103], [1.165, 8.214, 6.51], [2.559, 4.74, 5.356], [1.379, 4.453, 7.859], [7.285, 9.854, 9.603], [1.932, 4.919, 12.044], [1.242, 4.994, 6.307], [0.971, 6.608, 6.338], [2.645, 6.732, 9.494], [2.651, 5.953, 13.171], [8.766, 0.042, 9.678], [4.761, 9.951, 10.616], [7.014, 3.982, 10.032], [9.262, 3.897, 6.767], [3.867, 6.323, 8.596], [2.141, 9.04, 10.64], [5.434, 0.229, 8.023], [4.122, 8.143, 6.208], [0.318, 7.21, 10.138], [6.134, 4.733, 8.897], [9.126, 5.378, 7.409], [7.634, 10.082, 6.366], [3.843, 5.244, 7.402], [3.62, 1.408, 17.689], [5.476, 6.881, 21.251], [5.475, 9.604, 21.058], [0.162, 1.48, 17.691], [8.976, 6.88, 21.25], [7.228, 4.394, 23.012], [0.198, 6.789, 17.759], [4.239, 3.02, 16.331], [8.978, 9.604, 21.058], [0.225, 1.954, 23.062], [8.976, 3.102, 22.639], [8.863, 3.994, 18.893], [4.45, 1.727, 14.783], [3.725, 4.395, 23.012], [8.974, 1.63, 21.25], [3.54, 6.721, 17.579], [3.725, 7.203, 23.064], [7.225, 1.953, 23.068], [8.989, 9.373, 18.969], [0.253, 8.183, 19.225], [9.0, 5.376, 17.383], [8.977, 8.351, 22.641], [0.226, 7.203, 23.064], [0.227, 9.645, 23.015], [0.514, 3.673, 14.823], [1.93, 4.071, 18.932], [1.883, 2.698, 17.39], [4.166, 7.214, 15.688], [7.012, 3.038, 18.747], [7.237, 5.521, 19.347], [1.948, 5.378, 17.277], [0.225, 4.395, 23.012], [1.976, 3.101, 22.639], [7.341, 6.79, 17.698], [5.556, 0.681, 17.616], [3.9, 8.231, 18.852], [7.226, 9.644, 23.015], [3.77, 0.178, 19.427], [7.598, 9.828, 12.521], [8.978, 4.354, 21.055], [7.199, 8.173, 19.188], [1.977, 9.603, 21.058], [5.476, 4.355, 21.056], [5.476, 1.63, 21.252], [7.323, 0.208, 19.421], [5.476, 3.101, 22.639], [7.225, 5.766, 21.539], [1.927, 0.152, 17.716], [9.059, 2.754, 17.197], [0.284, 5.539, 19.349], [1.976, 1.629, 21.25], [9.04, 0.114, 17.376], [3.726, 1.954, 23.065], [3.726, 0.514, 21.54], [5.41, 4.195, 18.992], [7.226, 7.202, 23.066], [1.975, 4.354, 21.056], [1.976, 8.35, 22.64], [0.129, 0.245, 19.438], [3.629, 5.535, 19.361], [0.225, 5.765, 21.538], [5.477, 8.351, 22.641], [0.224, 0.515, 21.539], [1.976, 6.881, 21.248], [3.726, 9.645, 23.016], [7.439, 0.266, 15.02], [3.806, 2.987, 19.074], [2.05, 9.242, 19.049], [0.374, 8.822, 15.186], [7.225, 0.515, 21.541], [3.725, 5.766, 21.538], [5.622, 9.556, 18.842], [2.286, 3.746, 15.582], [0.775, 1.785, 13.998], [7.432, 1.371, 17.657], [9.01, 7.888, 17.414], [9.789, 6.383, 14.908], [2.796, 2.121, 14.007], [8.411, 4.172, 14.067], [8.125, 6.218, 13.678], [4.508, 1.286, 11.619], [5.396, 0.629, 13.253], [10.398, 4.284, 13.091], [1.886, 7.963, 17.32], [9.412, -0.125, 15.344], [9.933, 0.338, 13.388], [4.738, 4.987, 11.726], [9.448, 4.281, 15.753], [1.508, 7.022, 13.588], [5.166, 4.899, 15.411], [5.853, 8.779, 14.241], [6.0, 8.438, 17.05], [3.75, 8.436, 11.391], [1.835, 9.872, 15.901], [0.52, 0.938, 15.759], [0.154, 3.013, 19.197]]}, "run_times": ["melt and quench of 2 cells with the learned potential PET-MAD, 64 runs (168 atoms): 2,048 to 5,435 s each on 4 vCPUs (AMD EPYC, Intel Xeon).", "r²SCAN relaxation, 128 runs (168 atoms): 111 to 1,016 s each on 16 vCPUs (AMD EPYC, Intel Xeon).", "HSE06 single point, 4 runs (168 atoms): 385 to 671 s each on 16 vCPUs (AMD EPYC, Intel Xeon)."]}